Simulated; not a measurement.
{"formula": "TiCr2Mn", "space_group": "F-43m", "property": "optical response and colour of a metal", "method": {"name": "r²SCAN", "program": "dft", "known_error": "In our tests on 21 metals, its reflectance near 633 nm missed the measured one by 4 percentage points in the median, but by 19 to 28 in copper, TiN and AuAl₂, and in an earlier test by 38 in VN."}, "notes": ["The spectrum is that of independent particles, without local fields or spin–orbit coupling. The free electrons' damping isn't calculated, but taken as 0.1 eV. The transitions between bands are smeared by 0.1 eV, and their lifetimes, which would smooth peaks and dips, are left out.", "A reflectance is a flat surface's at normal incidence, and the colour is that of its mirror reflection in daylight. They and ε are means over polarisations. The film is free-standing and has that mean ε, and the sunlight is AM1.5G. The sphere is far smaller than the wavelength, and a value for a range is a mean over photon energy. The dip is the lowest clear local minimum from 390 to 750 nm, and its place is only rough.", "These are the figures of the magnetic order that is given, and can change much with that order. The plasma energy and colour can be far off if the moments are false.", "The lowest plasmon is taken as the first energy at which ε₁ rises through zero with an ε₂ under 2, or under 5 if that zero is sharp. The strongest peak of energy loss can lie far higher. Over 8 eV ε₁ often grazes zero, so the plasmon can be many eV wide, and another zero could have counted. Its energy hasn't been tested against measurement.", "The remaining notes are on the crystal's structure and ground state.", "r²SCAN puts the magnetic metals Cr, Fe and Co too low in energy beside many of their compounds, so one that has been made can seem unstable, most of all where that element is among its competing phases.", "r²SCAN can give a metal moments that are too large, or that the real one lacks, and can choose the wrong order.", "r²SCAN's large moments on Cr made several metals' volumes over 5% too large in our tests."], "values": {"unscreened_plasma_energy_of_free_electrons_eV": 4.01, "lowest_plasmon_eV": 9.72, "interband_onset_eV": null, "reflectance_percent": {"450 nm": 49, "550 nm": 52, "633 nm": 58, "650 nm": 59}, "permittivity_at_633_nm": {"ε1": -1.9, "ε2": 24}, "dip_in_reflectance": {"wavelength_nm": 480, "reflectance_percent": 48}, "interband_ε2": {"0.5 eV": 68, "0.75 eV": 38, "1 eV": 36, "1.25 eV": 40, "1.5 eV": 29, "2 eV": 23, "3 eV": 19, "5 eV": 13}, "plasmonic_quality_−ε1/ε2_at_633_nm": 0.08, "colour_CIELAB": {"L*": 77, "a*": 4, "b*": 4, "C*": 5}, "sunlight_absorbed_by_an_opaque_piece_percent": 42, "daylight_through_a_10_nm_film_percent": 23, "absorption_of_a_small_sphere_in_water_um2_per_um3": {"400 to 700 nm": 12, "700 to 1350 nm": 4.3}, "mean_interband_ε2_from_800_to_2500_nm": 41}, "structure": {"cell": {"a": 5.969}, "sites": [["Ti", "4a", 0, 0, 0], ["Cr", "4b", 0.5, 0.5, 0.5], ["Cr", "4c", 0.25, 0.25, 0.25], ["Mn", "4d", 0.75, 0.75, 0.75]], "relaxed_in": "r²SCAN", "starting_structure": "a calculated one from the Open Quantum Materials Database"}, "ground_state": {"method": "r²SCAN", "program": "dft", "energy_above_hull_meV_per_atom": 102, "magnetic_order": "ferrimagnetic"}, "notes_on_the_results": {"notes": ["The mean ε₁ first rises through zero at 0.87 eV, but with an ε₂ of 39 that is too damped to count as a plasmon. The lowest zero that is sharp, or has little loss, is the plasmon at 9.72 eV.", "Up to 8 eV, the mean ε₂ of the transitions between bands has local peaks of 22 at 4.0 eV and 3.6 at 7.4 eV. It is already over 1 at 0.3 eV, the lowest energy that is looked at, so no onset is given. A clear window, in which it stays under 1 just above the plasmon, is looked for only where the plasmon lies under 5 eV.", "The absorption of a small sphere of it in water has no strong, clear peak between 0.5 and 5 eV, but rises to 33 μm² per μm³ by 5 eV. The sphere's plasmon needs ε₁ near −3.5 and a small ε₂."]}, "run_times": {"this_property": ["r²SCAN single point with independent-particle optics (4 atoms, 16×16×16 k-mesh, 66 bands, k·p interpolation between the k-points, spin-polarised): 95 s on 4 vCPUs (AMD EPYC)."]}}